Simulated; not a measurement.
{"formula": "Na3N", "space_group": "Pnma", "property": "optical response and colour of a metal", "method": {"name": "r²SCAN", "program": "dft", "known_error": "In our tests on 21 metals, its reflectance near 633 nm missed the measured one by 4 percentage points in the median, but by 19 to 28 in copper, TiN and AuAl₂, and in an earlier test by 38 in VN."}, "notes": ["The spectrum is that of independent particles, without local fields or spin–orbit coupling. The free electrons' damping isn't calculated, but taken as 0.1 eV. The transitions between bands are smeared by 0.1 eV, and their lifetimes, which would smooth peaks and dips, are left out.", "A reflectance is a flat surface's at normal incidence, and the colour is that of its mirror reflection in daylight. They and ε are means over polarisations. The film is free-standing and has that mean ε, and the sunlight is AM1.5G. The sphere is far smaller than the wavelength, and a value for a range is a mean over photon energy.", "The remaining notes are on the crystal's structure and ground state.", "A real form can lie above another if it is made at high pressure or temperature. DFT can also misrank two forms, as r²SCAN puts rutile above anatase, and hcp Co above bcc."], "caution": "Some of these results are doubtful; see the notes after them.", "values": {"unscreened_plasma_energy_of_free_electrons_eV": null, "polarisation_of_plasmon_and_onset": "none, as they are those of the mean ε", "lowest_plasmon_eV": null, "interband_onset_eV": null, "reflectance_percent": {"450 nm": 34, "550 nm": 29, "633 nm": 26, "650 nm": 26}, "permittivity_at_633_nm": {"ε1": 5.9, "ε2": 5.4}, "interband_ε2": {"0.5 eV": 7.0, "0.75 eV": 6.1, "1 eV": 5.7, "1.25 eV": 5.3, "1.5 eV": 5.1, "2 eV": 5.5, "3 eV": 5.9, "5 eV": 2.1}, "colour_CIELAB": {"L*": 60, "a*": 0, "b*": -6, "C*": 6}, "sunlight_absorbed_by_an_opaque_piece_percent": 72, "daylight_through_a_10_nm_film_percent": 52, "width_of_hyperbolic_range_eV": 0.0, "absorption_of_a_small_sphere_in_water_um2_per_um3": {"400 to 700 nm": 18, "700 to 1350 nm": 6.2}, "mean_interband_ε2_from_800_to_2500_nm": 5.7}, "structure": {"cell": {"a": 6.759, "b": 7.679, "c": 5.481}, "sites": [["Na", "4c", 0.0505, 0.25, 0.1589], ["Na", "8d", 0.149, 0.0732, 0.6664], ["N", "4c", 0.3605, 0.25, 0.9668]], "relaxed_in": "r²SCAN", "starting_structure": "a calculated one from the Materials Project"}, "ground_state": {"method": "r²SCAN", "program": "dft", "energy_above_hull_meV_per_atom": 276, "magnetic_order": "none"}, "notes_on_the_results": {"notes": ["In this method it is a semimetal, whose few free carriers depend on how the Fermi level is smeared. Their plasma energy comes out about 0.3 eV, which is too rough to count as a value, and the plasmon gets none either.", "Up to 8 eV, the mean ε₂ of the transitions between bands has local peaks of 8.7 at 2.7 eV, 6.3 at 3.5 eV and 2.5 at 5.8 eV. It is already over 1 at 0.3 eV, the lowest energy that is looked at, so no onset is given.", "At 633 nm, depending on the polarisation, it reflects 23% along a, 26% along b and 29% along c, a contrast of 5 points by the unrounded values.", "Between 0.5 and 5 eV, a small sphere of it in water absorbs with its most prominent peak at 4.12 eV, where its cross-section for each volume is 94 μm² per μm³ and ε is −2.2 + 3.2i for the polarisation that absorbs most. The sphere's plasmon needs ε₁ near −3.5 and a small ε₂.", "From 2.80 eV to 3.71 eV, ε₁ is negative for one polarisation and positive for another, and that is the widest of several such stretches. But to count as hyperbolic it has to be larger in size than ε₂ in both, and no such range is 0.05 eV wide. Within that stretch it comes nearest at 3.12 eV, where ε is 3.2 + 4.5i along a, 2.5 + 4.9i along b and −2.2 + 6.4i along c.", "The remaining notes are on the crystal's structure and ground state.", "The crystal's relaxation moved far from the starting structure.", "Another structure of this formula, a measured one (COD 4308277) in space group Pm-3m, lies 28 meV per atom below the crystal.", "The ground state's bands, in r²SCAN, touch or overlap only slightly, and that functional can close a real gap."]}, "run_times": {"this_property": ["r²SCAN single point with independent-particle optics (16 atoms, 240 k-points, 120-point k-mesh for the optics, 149 bands, k·p interpolation between the k-points): 36 s on 16 vCPUs (AMD EPYC)."]}}